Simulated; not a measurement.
{"formula": "Mn2Ni3IrGa2", "space_group": "P-4m2", "property": "magnetic moments under pressure", "method": {"name": "r²SCAN, from cells of slightly less and more volume with the shape and atoms relaxed, at 0 K", "program": "dft", "known_error": "In our tests of r²SCAN on three strongly magnetic metals, the net moment's fall with pressure was within 12% of the measured one in two of them, but three times too small in YFe₂, and in 29 crystals whose d ln m/d ln V was 1 or more, another meta-GGA found no magnetic order in half, and typically differed by a factor of two in the rest."}, "notes": ["The values leave out spin–orbit coupling.", "The remaining notes are on the crystal's structure and ground state.", "r²SCAN can give a metal moments that are too large, or that the real one lacks, and can choose the wrong order."], "values": {"log_moment_slope_with_log_volume": 0.59, "hydrostatic_bulk_modulus_GPa": 179}, "structure": {"cell": {"a": 4.137, "c": 5.876}, "sites": [["Mn", "2g", 0, 0.5, 0.2386], ["Ni", "1a", 0, 0, 0], ["Ni", "1b", 0.5, 0.5, 0], ["Ni", "1c", 0.5, 0.5, 0.5], ["Ir", "1d", 0, 0, 0.5], ["Ga", "2g", 0, 0.5, 0.7593]], "relaxed_in": "r²SCAN", "starting_structure": "a calculated one from the Open Quantum Materials Database"}, "ground_state": {"method": "r²SCAN", "program": "dft", "energy_above_hull_meV_per_atom": 0, "magnetic_order": "ferromagnetic"}, "notes_on_the_results": {"notes": ["With 2% less and more volume (steps of 0.02 in ln V), and the shape and atoms relaxed, in the same magnetic order, the pressure changes by +3.76 and −3.40 GPa, which is a bulk modulus of 179 GPa. Each 1% of volume changes a by 0.37% and c by 0.26%.", "The integral of the spin density's size, which is 1.31 μB per atom, changes by −1.17% when squeezed and by +1.21% when stretched, so d ln m/d ln V is 0.59. The net moment changes by −0.099 and +0.105 μB per formula unit."]}, "run_times": {"this_property": ["r²SCAN relaxation in a fixed cell, 7 runs (8 atoms, 864 k-points, spin-polarised): from 18 s (1 step) to 29 s (4 steps) on 16 vCPUs (AMD EPYC), summing to 2.7 min."]}}